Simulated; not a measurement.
{"formula": "C2H3Cl3GaN", "space_group": "Pnma", "property": "electric field gradients and quadrupole couplings", "method": {"name": "r²SCAN+rVV10", "program": "dft", "known_error": "In our tests on 74 crystals, 83 quadrupole couplings of various elements lay typically 10% from the measured ones, and within 25% four times in five, though small ones can be far off."}, "notes": ["The gradients are for atoms at rest. Vzz is the tensor's principal value of largest size. A coupling is the size of eQVzz/h, for the isotope's tabulated quadrupole moment Q (Stone, IAEA, INDC(NDS)-0833, 2021). A site's number counts its element's sites in the structure's order.", "Our tests had no ²H, and no ¹⁴N in a molecule. Where water or a CH₃, NH₃ or NH₄ group turns, a measured coupling is an average, and can be far smaller.", "The remaining notes are on the crystal's structure and ground state.", "In a crystal of molecules, the gap in r²SCAN+rVV10 was typically 35 to 45% narrower than by G₀W₀ in our tests."], "values": {"sites": {"Ga": {"Vzz_1e21_V_per_m2": 4.93, "asymmetry": 0.03, "isotope": "69Ga", "quadrupole_coupling_size_MHz": 20.4, "highest_NQR_line_MHz": 10.2}, "C1": {"Vzz_1e21_V_per_m2": 2.49, "asymmetry": 0.02}, "C2": {"Vzz_1e21_V_per_m2": -4.81, "asymmetry": 0.0}, "N": {"Vzz_1e21_V_per_m2": -2.81, "asymmetry": 0.0, "isotope": "14N", "quadrupole_coupling_size_MHz": 1.39, "highest_NQR_line_MHz": 1.04}, "H1": {"Vzz_1e21_V_per_m2": 2.71, "asymmetry": 0.04, "isotope": "2H", "quadrupole_coupling_size_MHz": 0.187, "highest_NQR_line_MHz": 0.142}, "H2": {"Vzz_1e21_V_per_m2": 2.7, "asymmetry": 0.05, "isotope": "2H", "quadrupole_coupling_size_MHz": 0.187, "highest_NQR_line_MHz": 0.142}, "Cl1": {"Vzz_1e21_V_per_m2": 17.9, "asymmetry": 0.01, "Vzz_axis": "towards a neighbouring Ga", "isotope": "35Cl", "quadrupole_coupling_size_MHz": 35.3, "highest_NQR_line_MHz": 17.6}, "Cl2": {"Vzz_1e21_V_per_m2": 17.9, "asymmetry": 0.03, "Vzz_axis": "towards a neighbouring Ga", "isotope": "35Cl", "quadrupole_coupling_size_MHz": 35.3, "highest_NQR_line_MHz": 17.7}}}, "structure": {"cell": {"a": 9.061, "b": 7.246, "c": 10.917}, "sites": [["Ga", "4c", 0.0881, 0.25, 0.1454], ["C", "4c", 0.149, 0.25, 0.5512], ["C", "4c", 0.287, 0.25, 0.4884], ["N", "4c", 0.3983, 0.25, 0.4382], ["H", "4c", 0.0595, 0.25, 0.4842], ["H", "8d", 0.1419, 0.127, 0.6087], ["Cl", "4c", 0.2501, 0.25, 1.001], ["Cl", "8d", 0.0923, 0.0016, 0.2534]], "relaxed_in": "r²SCAN+rVV10", "starting_structure": "a measured one from the Crystallography Open Database"}, "ground_state": {"method": "r²SCAN+rVV10", "program": "dft", "energy_above_hull_meV_per_atom": 200, "magnetic_order": "none"}, "notes_on_the_results": {"notes": ["By Löwdin's projections, Cl1's p orbital along the axis of Vzz holds 1.62 electrons, and the two across it 1.92 each on average; Cl2's p orbital along the axis of Vzz holds 1.62 electrons, and the two across it 1.92 each on average. These counts move charge from anions to cations, so they compare only between sites with like neighbours, and to about 0.03 electron. In our tests such counts followed large changes of a gradient, but not always those of about 10%."]}, "run_times": {"this_property": ["r²SCAN+rVV10 single point with electric field gradients (40 atoms, 60 k-points): 22 s on 16 vCPUs (Intel Xeon).", "r²SCAN+rVV10 single point (40 atoms, 60 k-points): 19 s on 16 vCPUs (AMD EPYC).", "Together these used 11 vCPU-minutes."]}}